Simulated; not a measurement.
{"formula": "FeCo3", "space_group": "Pm-3m", "property": "optical response and colour of a metal", "method": {"name": "r²SCAN", "program": "dft", "known_error": "In our tests on 21 metals, its reflectance near 633 nm missed the measured one by 4 percentage points in the median, but by 19 to 28 in copper, TiN and AuAl₂, and in an earlier test by 38 in VN."}, "notes": ["The spectrum is that of independent particles, without local fields or spin–orbit coupling. The free electrons' damping isn't calculated, but taken as 0.1 eV. The transitions between bands are smeared by 0.1 eV, and their lifetimes, which would smooth peaks and dips, are left out.", "A reflectance is a flat surface's at normal incidence, and the colour is that of its mirror reflection in daylight. They and ε are means over polarisations. The film is free-standing and has that mean ε, and the sunlight is AM1.5G. The sphere is far smaller than the wavelength, and a value for a range is a mean over photon energy. The dip is the lowest clear local minimum from 390 to 750 nm, and its place is only rough.", "These are the figures of the magnetic order that is given, and can change much with that order. The plasma energy and colour can be far off if the moments are false.", "The lowest plasmon is taken as the first energy at which ε₁ rises through zero with an ε₂ under 2, or under 5 if that zero is sharp. The strongest peak of energy loss can lie far higher. Over 8 eV ε₁ often grazes zero, so the plasmon can be many eV wide, and another zero could have counted. Its energy hasn't been tested against measurement.", "The remaining notes are on the crystal's structure and ground state.", "r²SCAN puts the magnetic metals Cr, Fe and Co too low in energy beside many of their compounds, so one that has been made can seem unstable, most of all where that element is among its competing phases.", "r²SCAN can give a metal moments that are too large, or that the real one lacks, and can choose the wrong order."], "values": {"unscreened_plasma_energy_of_free_electrons_eV": 7.17, "lowest_plasmon_eV": 11.94, "interband_onset_eV": null, "reflectance_percent": {"450 nm": 54, "550 nm": 63, "633 nm": 66, "650 nm": 66}, "permittivity_at_633_nm": {"ε1": -10, "ε2": 23}, "dip_in_reflectance": {"wavelength_nm": 400, "reflectance_percent": 51}, "interband_ε2": {"0.5 eV": 29, "0.75 eV": 35, "1 eV": 32, "1.25 eV": 26, "1.5 eV": 25, "2 eV": 21, "3 eV": 14, "5 eV": 4.6}, "plasmonic_quality_−ε1/ε2_at_633_nm": 0.46, "colour_CIELAB": {"L*": 84, "a*": -1, "b*": 7, "C*": 7}, "sunlight_absorbed_by_an_opaque_piece_percent": 32, "daylight_through_a_10_nm_film_percent": 22, "absorption_of_a_small_sphere_in_water_um2_per_um3": {"400 to 700 nm": 16, "700 to 1350 nm": 4.2}, "mean_interband_ε2_from_800_to_2500_nm": 29}, "structure": {"cell": {"a": 3.536}, "sites": [["Fe", "1a", 0, 0, 0], ["Co", "3c", 0, 0.5, 0.5]], "relaxed_in": "r²SCAN", "starting_structure": "a calculated one from the Materials Project"}, "ground_state": {"method": "r²SCAN", "program": "dft", "energy_above_hull_meV_per_atom": 97, "magnetic_order": "ferromagnetic"}, "notes_on_the_results": {"notes": ["With the transitions between bands, the lowest plasmon lies at 11.94 eV, where the mean ε₁ rises through zero and ε₂, with the free electrons' part, is 1.7.", "Up to 8 eV, the mean ε₂ of the transitions between bands has local peaks of 35 at 0.8 eV, 17 at 3.5 eV and 5.0 at 7.6 eV. It is already over 1 at 0.3 eV, the lowest energy that is looked at, so no onset is given. A clear window, in which it stays under 1 just above the plasmon, is looked for only where the plasmon lies under 5 eV.", "The absorption of a small sphere of it in water has no strong, clear peak between 0.5 and 5 eV, but rises to 104 μm² per μm³ by 5 eV. The sphere's plasmon needs ε₁ near −3.5 and a small ε₂."]}, "run_times": {"this_property": ["r²SCAN single point with independent-particle optics (4 atoms, 4,394 k-points, 76 bands, k·p interpolation between the k-points, spin-polarised): 1.9 min on 4 vCPUs (AMD EPYC)."]}}